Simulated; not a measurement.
{"formula": "C22H26Cl2N6Pd", "space_group": "P-1", "property": "refractive index and optical absorption", "method": {"name": "r²SCAN+rVV10 by independent particles, moved to HSE06's gap, without excitons, local fields, phonons or spin–orbit coupling", "program": "dft", "known_error": "In our tests on three crystals of molecules or rare-gas atoms the refractive index was 6 to 9% too high, partly because their relaxed cells are denser than the measured ones."}, "notes": ["If this gap lies between the filled and the empty d levels of Pd, excitations within that shell can absorb light far below it.", "The onsets rest on HSE06's gap, which is too narrow in such crystals, and leave out excitons, which lower a real edge and so take back much of that error, or reverse it. In our two tests, that gap lay 0.3 and 0.4 eV above the measured edge of absorption.", "Coordinates of k are in the reciprocal axes of the conventional cell.", "The remaining notes are on the crystal's structure and ground state.", "In a crystal of molecules, the gap in r²SCAN+rVV10 was typically 35 to 45% narrower than by G₀W₀ in our tests."], "caution": "Some of these results are doubtful; see the notes after them.", "values": {"refractive_index_at_long_wavelengths": 1.79, "electronic_permittivity": 3.23, "refractive_index_at_589_nm": 1.84, "refractive_index_at_589_nm_by_polarisation": {"at 33° from a": 1.64, "at 17° from c": 1.89, "at 34° from b": 1.99}, "birefringence_at_long_wavelengths": 0.304, "birefringence_at_589_nm": 0.352, "abbe_number": 23, "onset_of_direct_absorption_at_1_per_μm_eV": 4.2, "onset_above_band_gap_eV": 0.14, "onset_of_direct_absorption_at_10_per_μm_eV": 4.75, "direct_absorption_at_589_nm_per_μm": 0, "efficiency_of_an_ideal_solar_cell_0.5_μm_thick_by_direct_absorption_percent": 0.0}, "structure": {"cell": {"a": 8.059, "b": 8.682, "c": 9.301, "alpha": 109.65, "beta": 115.56, "gamma": 89.36}, "sites": [["N", "2i", 0.2941, 0.2271, 0.3452], ["N", "2i", 0.3454, 0.1243, 0.5299], ["N", "2i", 0.3968, 0.2567, 0.5109], ["H", "2i", 0.0207, 0.3357, 0.4424], ["H", "2i", 0.0513, 0.7559, 0.0902], ["H", "2i", 0.1405, 0.5012, 0.9715], ["H", "2i", 0.1578, 0.9179, 0.6175], ["H", "2i", 0.1782, 0.549, 0.74], ["H", "2i", 0.1786, 0.3443, 0.1757], ["H", "2i", 0.3469, 0.4735, 0.3821], ["H", "2i", 0.3375, 0.161, 0.7615], ["H", "2i", 0.4007, 0.6673, 0.6762], ["H", "2i", 0.4288, 0.2057, 0.1159], ["H", "2i", 0.4563, -0.0021, 0.6982], ["H", "2i", 0.4392, 0.7932, 0.2236], ["H", "2i", 0.4755, 0.423, 0.1719], ["Pd", "1a", 0, 0, 0], ["C", "2i", 0.007, 0.3177, 0.5467], ["C", "2i", 0.0334, 0.7346, 0.1915], ["C", "2i", 0.0737, 0.4089, 0.8425], ["C", "2i", 0.0952, 0.4359, 0.7119], ["C", "2i", 0.098, 0.8278, 0.488], ["C", "2i", 0.1187, 0.8568, 0.3569], ["C", "2i", 0.1786, 0.0798, 0.254], ["C", "2i", 0.2125, 0.0118, 0.3792], ["C", "2i", 0.3152, 0.3533, 0.2798], ["C", "2i", 0.4299, 0.122, 0.7025], ["C", "2i", 0.4637, 0.3262, 0.2189], ["Cl", "2i", 0.2302, 0.8879, 0.9276]], "relaxed_in": "r²SCAN+rVV10", "starting_structure": "a measured one from the Crystallography Open Database"}, "ground_state": {"method": "r²SCAN+rVV10", "program": "dft", "energy_above_hull_meV_per_atom": 235, "magnetic_order": "none"}, "notes_on_the_results": {"notes": ["Every transition is moved up by 1.15 eV, which makes the least direct gap 4.09 eV, as in HSE06. The band gap in HSE06 is 4.06 eV, and without phonons nothing is absorbed between the two.", "The transition across r²SCAN+rVV10's least direct gap, at the zone-boundary point k = (0.5, 0, 0), is weak: its Kane energy 2|p|²/m is 0.05 eV, as a mean over polarisations. The first transition at that point whose mean Kane energy is 1 eV or more lies 0.72 eV higher.", "Some polarisation reaches 1 per μm at 4.09 eV, and each has done so by 4.52 eV. But they don't all reach it at once until 4.88 eV.", "Up to 11 eV, the mean ε₂, smoothed by 0.1 eV, has 5 peaks, of which the lowest in energy and the most prominent are 0.81 at 4.4 eV, 4.1 at 4.9 eV, 3.6 at 6.3 eV and 4.8 at 6.8 eV.", "The mean indices, the absorption, its onsets and the efficiency are from n and k averaged over the three principal polarisations, whose permittivities are the eigenvalues of the complex tensor. The electronic permittivity is the mean of those eigenvalues in the static limit, and so needn't be the mean index squared.", "Spin–orbit coupling, which is left out, narrows the band gap by 0.07 eV, and may move the onsets by as much.", "The remaining notes are on the crystal's structure and ground state.", "Its volume ends 6% smaller than in the measured structure from which it began. The calculation leaves out thermal and zero-point expansion."]}, "run_times": {"this_property": ["HSE06 single point with band energies (57 atoms, 3×3×3 k-mesh, bands at 8 k-points): 90 s on 32 vCPUs (Intel Xeon).", "r²SCAN+rVV10 single point with independent-particle optics (57 atoms, 36 k-points, 228 bands, k·p interpolation between the k-points): 56 s on 16 vCPUs (Intel Xeon).", "r²SCAN+rVV10 single point with independent-particle optics (57 atoms, 36 k-points, 1 k-point for the optics, 84 empty bands): 52 s on 16 vCPUs (Intel Xeon).", "Together these used 77 vCPU-minutes."]}}